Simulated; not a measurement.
{"material": "In₀.₁₈₇₅Al₀.₅₆₂₅Ga₀.₂₅As₀.₉₃₇₅Sb₀.₀₆₂₅/Ge on Ge(110)", "family": "junctions between semiconductors of different families", "design": {"substrate": "Ge", "face": "110", "first": "In0.1875Al0.5625Ga0.25As0.9375Sb0.0625", "second": "Ge"}, "junction": "In₀.₁₈₇₅Al₀.₅₆₂₅Ga₀.₂₅As₀.₉₃₇₅Sb₀.₀₆₂₅/Ge on Ge(110)", "substrate": "Ge", "face": "110", "method": "VASP. Each layer is strained to the substrate's lattice and relaxed in r²SCAN+rVV10. Its band edges are HSE06's, plus the shift that spin–orbit coupling gives the valence edge in r²SCAN. A superlattice of the two, relaxed in r²SCAN, lines them up. An alloy's conduction edge is the centre of its lowest unfolded valley. Its valence edge comes from the centre of its cell's three top levels, split again by the standard three-band formula, with its parents' calculated splitting under this strain and the cell's own strength of spin–orbit coupling.", "check_against_measurements": {"summary": "Against 14 measured junctions between families, the barrier for holes missed by 0.38 eV on average and by up to 0.75. Ten have germanium or its tin alloy as one side, six of them from one laboratory, and all ten steps came out too large in size. Only two join a III–V to a II–VI, and both came out about 0.2 eV too small. The other two, with silicon and copper chloride, came out 0.6 eV too small, and silicon-rich layers were left out of these rules after that was seen. Ten were measured on (001), where the offset depends on the interface's make-up, and all were calculated on (110). Barriers for electrons missed by 0.34 on average, their changes were no better than predicting none, and the gaps weren't scored.", "properties": {"barrier for holes": {"bar": "missed, with values 0.38 eV off on average against a bar of 0.34, though its error in a change is 0.17 where predicting no change has 0.49", "least_change_taken_as_resolved": "0.65 eV"}}, "failed": {"barrier for electrons": "an error in a change of 0.34 eV, against a bar of 0.17 and 0.33 for predicting no change"}}, "limits": "The atoms are at rest and the interfaces abrupt. Each layer is taken as coherent and uniform, whether or not it could be grown so. This method's gaps are mostly too small, by up to about 0.3 eV in cubic III–V compounds, 0.5 in cubic II–VI ones and 0.9 in ZnO, so it can close a narrow gap that is really open. Real interfaces between families mix and dope each other, which is left out. Against the centre of the top levels in cells of 256 atoms, in r²SCAN without spin–orbit coupling, an alloy's valence edge was mostly within 0.04 eV, but up to 0.12 too low in alloys of very unlike anions, whose highest, partly localised level lay up to 0.18 above it. The small cell also mixes the valleys, so the conduction edge can lie 0.3 eV above the cell's lowest level, and is then uncertain by about 0.1.", "definition": "A barrier is the step in energy that a carrier meets in passing from the first layer into the second, as the mean of the superlattice's two interfaces. For electrons it is the second layer's conduction edge less the first's, and for holes the first layer's valence edge less the second's.", "barriers_eV": {"HSE06": {"electrons": -0.138, "holes": -0.679}, "HSE06 with spin–orbit coupling": {"electrons": -0.138, "holes": -0.684}}, "alignment_as_calculated": "of type I, with both carriers in the second layer, though its smaller barrier is near enough to zero for the method's error to change the type", "first_layer": {"material": "In0.1875Al0.5625Ga0.25As0.9375Sb0.0625", "cell": "one special quasirandom structure of 32 atoms", "unstrained_a_by_Vegards_law_A": 5.771, "mean_strain_in_plane_percent": -2.1, "strain_along_growth_axis_percent": 1.32, "mean_tensile_stress_in_plane_GPa": -3.2, "mean_bond_lengths_A": {"Al–As": 2.442, "Al–Sb": 2.573, "Ga–As": 2.447, "Ga–Sb": 2.572, "In–As": 2.582, "In–Sb": 2.7}, "band_gap_eV": {"HSE06": 1.629, "HSE06 with spin–orbit coupling": 1.538}, "HSE06_valleys_above_conduction_edge_eV": {"X": [0.19, 0.21, 0.0], "Δ": [0.29, 0.29, 0.07], "Γ": [0.14], "L": [0.63, 0.63, 0.32, 0.27]}, "splitting_of_top_two_valence_bands_from_its_parents_under_this_strain_eV": 0.139, "small_cells_own_highest_level_above_the_valence_edge_eV": 0.03, "structure_before_relaxing": {"cell_A": [[7.99, 0.0, 0.0], [0.0, 11.3, 0.0], [0.0, 0.0, 8.266]], "symbols": ["Al", "As", "Al", "As", "In", "As", "Al", "As", "In", "As", "Al", "As", "In", "As", "Ga", "As", "Al", "As", "Al", "Sb", "Al", "As", "Ga", "As", "Al", "As", "Al", "As", "Ga", "As", "Ga", "As"], "positions_A": [[0.0, 0.0, 1.033], [0.0, 1.412, 3.1], [1.998, 2.825, 3.1], [1.998, 4.238, 1.033], [0.0, 0.0, 5.166], [0.0, 1.412, 7.233], [1.998, 2.825, 7.233], [1.998, 4.238, 5.166], [0.0, 5.65, 1.033], [0.0, 7.062, 3.1], [1.998, 8.475, 3.1], [1.998, 9.888, 1.033], [0.0, 5.65, 5.166], [0.0, 7.062, 7.233], [1.998, 8.475, 7.233], [1.998, 9.888, 5.166], [3.995, 0.0, 1.033], [3.995, 1.412, 3.1], [5.993, 2.825, 3.1], [5.993, 4.238, 1.033], [3.995, 0.0, 5.166], [3.995, 1.412, 7.233], [5.993, 2.825, 7.233], [5.993, 4.238, 5.166], [3.995, 5.65, 1.033], [3.995, 7.062, 3.1], [5.993, 8.475, 3.1], [5.993, 9.888, 1.033], [3.995, 5.65, 5.166], [3.995, 7.062, 7.233], [5.993, 8.475, 7.233], [5.993, 9.888, 5.166]]}, "structure_after_relaxing": {"cell_A": [[7.99, 0.0, 0.0], [0.0, 11.3, 0.0], [0.0, 0.0, 8.269]], "symbols": ["Al", "As", "Al", "As", "In", "As", "Al", "As", "In", "As", "Al", "As", "In", "As", "Ga", "As", "Al", "As", "Al", "Sb", "Al", "As", "Ga", "As", "Al", "As", "Al", "As", "Ga", "As", "Ga", "As"], "positions_A": [[-0.003, 0.006, 1.026], [0.022, 1.447, 3.014], [2.044, 2.81, 3.09], [2.109, 4.149, 1.033], [0.014, -0.007, 5.169], [0.015, 1.451, 7.314], [2.038, 2.816, 7.245], [2.083, 4.13, 5.167], [0.103, 5.76, 1.036], [0.008, 7.257, 3.127], [2.046, 8.538, 3.099], [2.011, 9.899, 1.03], [0.003, 5.668, 5.168], [0.012, 7.248, 7.213], [2.047, 8.546, 7.229], [2.111, 9.818, 5.163], [3.996, 0.008, 1.028], [3.977, 1.32, 3.114], [5.955, 2.725, 3.186], [5.908, 4.173, 1.038], [3.988, -0.004, 5.174], [3.972, 1.328, 7.223], [5.948, 2.744, 7.169], [5.906, 4.139, 5.17], [3.899, 5.752, 1.035], [3.976, 7.049, 3.112], [5.936, 8.515, 3.087], [5.976, 9.893, 1.033], [3.986, 5.645, 5.171], [3.973, 7.049, 7.227], [5.938, 8.515, 7.247], [5.887, 9.813, 5.166]]}}, "second_layer": {"material": "Ge", "cell": "four atoms", "unstrained_a_by_Vegards_law_A": 5.65, "mean_strain_in_plane_percent": 0.0, "strain_along_growth_axis_percent": -0.0, "mean_tensile_stress_in_plane_GPa": -0.1, "mean_bond_lengths_A": {"Ge–Ge": 2.447}, "band_gap_eV": {"HSE06": 0.812, "HSE06 with spin–orbit coupling": 0.716}, "HSE06_valleys_above_conduction_edge_eV": {"L": [-0.0, -0.0, 0.0, 0.0], "Γ": [0.09], "Δ": [0.24, 0.24, 0.24], "X": [0.44, 0.44, 0.44]}, "r2SCAN_splitting_of_top_two_valence_bands_eV": 0.0, "structure_before_relaxing": {"cell_A": [[3.995, 0.0, 0.0], [0.0, 5.65, 0.0], [0.0, 0.0, 3.995]], "symbols": ["Ge", "Ge", "Ge", "Ge"], "positions_A": [[0.0, 0.0, 0.999], [0.0, 1.412, 2.996], [1.998, 2.825, 2.996], [1.998, 4.238, 0.999]]}, "structure_after_relaxing": {"cell_A": [[3.995, 0.0, 0.0], [0.0, 5.65, 0.0], [0.0, 0.0, 3.995]], "symbols": ["Ge", "Ge", "Ge", "Ge"], "positions_A": [[0.0, 0.0, 0.999], [0.0, 1.412, 2.996], [1.998, 2.825, 2.996], [1.998, 4.238, 0.999]]}}, "superlattice_before_relaxing": {"cell_A": [[7.99, 0.0, 0.0], [0.0, 11.3, 0.0], [0.0, 0.0, 32.519]], "symbols": ["Al", "As", "Al", "As", "In", "As", "Al", "As", "In", "As", "Al", "As", "In", "As", "Ga", "As", "Al", "As", "Al", "Sb", "Al", "As", "Ga", "As", "Al", "As", "Al", "As", "Ga", "As", "Ga", "As", "Al", "As", "Al", "As", "In", "As", "Al", "As", "In", "As", "Al", "As", "In", "As", "Ga", "As", "Al", "As", "Al", "Sb", "Al", "As", "Ga", "As", "Al", "As", "Al", "As", "Ga", "As", "Ga", "As", "Ge", "Ge", "Ge", "Ge", "Ge", "Ge", "Ge", "Ge", "Ge", "Ge", "Ge", "Ge", "Ge", "Ge", "Ge", "Ge", "Ge", "Ge", "Ge", "Ge", "Ge", "Ge", "Ge", "Ge", "Ge", "Ge", "Ge", "Ge", "Ge", "Ge", "Ge", "Ge", "Ge", "Ge", "Ge", "Ge", "Ge", "Ge", "Ge", "Ge", "Ge", "Ge", "Ge", "Ge", "Ge", "Ge", "Ge", "Ge", "Ge", "Ge", "Ge", "Ge", "Ge", "Ge", "Ge", "Ge", "Ge", "Ge", "Ge", "Ge", "Ge", "Ge", "Ge", "Ge"], "positions_A": [[7.987, 0.006, 1.026], [0.022, 1.447, 3.014], [2.044, 2.81, 3.09], [2.109, 4.149, 1.033], [0.014, 11.293, 5.169], [0.015, 1.451, 7.314], [2.038, 2.816, 7.245], [2.083, 4.13, 5.167], [0.103, 5.76, 1.036], [0.008, 7.257, 3.127], [2.046, 8.538, 3.099], [2.011, 9.899, 1.03], [0.003, 5.668, 5.168], [0.012, 7.248, 7.213], [2.047, 8.546, 7.229], [2.111, 9.818, 5.163], [3.996, 0.008, 1.028], [3.977, 1.32, 3.114], [5.955, 2.725, 3.186], [5.908, 4.173, 1.038], [3.988, 11.296, 5.174], [3.972, 1.328, 7.223], [5.948, 2.744, 7.169], [5.906, 4.139, 5.17], [3.899, 5.752, 1.035], [3.976, 7.049, 3.112], [5.936, 8.515, 3.087], [5.976, 9.893, 1.033], [3.986, 5.645, 5.171], [3.973, 7.049, 7.227], [5.938, 8.515, 7.247], [5.887, 9.813, 5.166], [7.987, 0.006, 9.295], [0.022, 1.447, 11.282], [2.044, 2.81, 11.359], [2.109, 4.149, 9.302], [0.014, 11.293, 13.438], [0.015, 1.451, 15.583], [2.038, 2.816, 15.514], [2.083, 4.13, 13.436], [0.103, 5.76, 9.305], [0.008, 7.257, 11.396], [2.046, 8.538, 11.368], [2.011, 9.899, 9.299], [0.003, 5.668, 13.437], [0.012, 7.248, 15.482], [2.047, 8.546, 15.498], [2.111, 9.818, 13.432], [3.996, 0.008, 9.297], [3.977, 1.32, 11.383], [5.955, 2.725, 11.455], [5.908, 4.173, 9.307], [3.988, 11.296, 13.442], [3.972, 1.328, 15.492], [5.948, 2.744, 15.438], [5.906, 4.139, 13.439], [3.899, 5.752, 9.304], [3.976, 7.049, 11.381], [5.936, 8.515, 11.356], [5.976, 9.893, 9.302], [3.986, 5.645, 13.44], [3.973, 7.049, 15.496], [5.938, 8.515, 15.516], [5.887, 9.813, 13.435], [7.99, 0.0, 17.537], [7.99, 1.412, 19.534], [1.998, 2.825, 19.534], [1.998, 4.238, 17.537], [7.99, 0.0, 21.532], [7.99, 1.412, 23.529], [1.998, 2.825, 23.529], [1.998, 4.238, 21.532], [7.99, 0.0, 25.527], [7.99, 1.412, 27.525], [1.998, 2.825, 27.525], [1.998, 4.238, 25.527], [7.99, 0.0, 29.522], [7.99, 1.412, 31.52], [1.998, 2.825, 31.52], [1.998, 4.238, 29.522], [7.99, 5.65, 17.537], [7.99, 7.062, 19.534], [1.998, 8.475, 19.534], [1.998, 9.888, 17.537], [7.99, 5.65, 21.532], [7.99, 7.062, 23.529], [1.998, 8.475, 23.529], [1.998, 9.888, 21.532], [7.99, 5.65, 25.527], [7.99, 7.062, 27.525], [1.998, 8.475, 27.525], [1.998, 9.888, 25.527], [7.99, 5.65, 29.522], [7.99, 7.062, 31.52], [1.998, 8.475, 31.52], [1.998, 9.888, 29.522], [3.995, 0.0, 17.537], [3.995, 1.412, 19.534], [5.993, 2.825, 19.534], [5.993, 4.238, 17.537], [3.995, 0.0, 21.532], [3.995, 1.412, 23.529], [5.993, 2.825, 23.529], [5.993, 4.238, 21.532], [3.995, 0.0, 25.527], [3.995, 1.412, 27.525], [5.993, 2.825, 27.525], [5.993, 4.238, 25.527], [3.995, 0.0, 29.522], [3.995, 1.412, 31.52], [5.993, 2.825, 31.52], [5.993, 4.238, 29.522], [3.995, 5.65, 17.537], [3.995, 7.062, 19.534], [5.993, 8.475, 19.534], [5.993, 9.888, 17.537], [3.995, 5.65, 21.532], [3.995, 7.062, 23.529], [5.993, 8.475, 23.529], [5.993, 9.888, 21.532], [3.995, 5.65, 25.527], [3.995, 7.062, 27.525], [5.993, 8.475, 27.525], [5.993, 9.888, 25.527], [3.995, 5.65, 29.522], [3.995, 7.062, 31.52], [5.993, 8.475, 31.52], [5.993, 9.888, 29.522]]}, "superlattice_after_relaxing": {"cell_A": [[7.99, 0.0, 0.0], [0.0, 11.3, 0.0], [0.0, 0.0, 32.519]], "symbols": ["Al", "As", "Al", "As", "In", "As", "Al", "As", "In", "As", "Al", "As", "In", "As", "Ga", "As", "Al", "As", "Al", "Sb", "Al", "As", "Ga", "As", "Al", "As", "Al", "As", "Ga", "As", "Ga", "As", "Al", "As", "Al", "As", "In", "As", "Al", "As", "In", "As", "Al", "As", "In", "As", "Ga", "As", "Al", "As", "Al", "Sb", "Al", "As", "Ga", "As", "Al", "As", "Al", "As", "Ga", "As", "Ga", "As", "Ge", "Ge", "Ge", "Ge", "Ge", "Ge", "Ge", "Ge", "Ge", "Ge", "Ge", "Ge", "Ge", "Ge", "Ge", "Ge", "Ge", "Ge", "Ge", "Ge", "Ge", "Ge", "Ge", "Ge", "Ge", "Ge", "Ge", "Ge", "Ge", "Ge", "Ge", "Ge", "Ge", "Ge", "Ge", "Ge", "Ge", "Ge", "Ge", "Ge", "Ge", "Ge", "Ge", "Ge", "Ge", "Ge", "Ge", "Ge", "Ge", "Ge", "Ge", "Ge", "Ge", "Ge", "Ge", "Ge", "Ge", "Ge", "Ge", "Ge", "Ge", "Ge", "Ge", "Ge"], "positions_A": [[7.991, -0.044, 1.044], [0.021, 1.362, 3.049], [2.048, 2.707, 3.121], [2.095, 4.088, 1.091], [0.014, 11.2, 5.196], [0.016, 1.362, 7.335], [2.038, 2.723, 7.256], [2.086, 4.039, 5.186], [0.107, 5.731, 1.004], [0.008, 7.156, 3.153], [2.048, 8.429, 3.128], [2.008, 9.836, 1.075], [0.005, 5.572, 5.197], [0.013, 7.143, 7.25], [2.045, 8.445, 7.247], [2.111, 9.724, 5.183], [3.999, -0.037, 1.046], [3.978, 1.217, 3.163], [5.95, 2.628, 3.204], [5.919, 4.118, 1.069], [3.989, 11.199, 5.217], [3.973, 1.239, 7.255], [5.95, 2.654, 7.188], [5.905, 4.047, 5.186], [3.892, 5.702, 1.058], [3.979, 6.943, 3.164], [5.937, 8.408, 3.122], [5.985, 9.832, 1.09], [3.988, 5.552, 5.213], [3.977, 6.958, 7.255], [5.943, 8.42, 7.263], [5.888, 9.721, 5.188], [7.988, -0.087, 9.307], [0.024, 1.347, 11.293], [2.046, 2.707, 11.339], [2.111, 4.06, 9.302], [0.006, 11.207, 13.458], [-0.013, 1.456, 15.557], [2.027, 2.803, 15.491], [2.085, 4.045, 13.382], [0.097, 5.664, 9.353], [0.012, 7.179, 11.438], [2.045, 8.466, 11.38], [2.01, 9.809, 9.307], [0.001, 5.573, 13.47], [-0.004, 7.087, 15.584], [2.035, 8.441, 15.546], [2.101, 9.715, 13.466], [3.998, -0.09, 9.319], [3.974, 1.21, 11.409], [5.953, 2.614, 11.475], [5.902, 4.076, 9.335], [3.993, 11.196, 13.479], [3.996, 1.347, 15.479], [5.947, 2.831, 15.558], [5.905, 4.049, 13.44], [3.898, 5.662, 9.323], [3.973, 6.977, 11.382], [5.939, 8.431, 11.35], [5.98, 9.805, 9.304], [3.992, 5.55, 13.416], [3.995, 6.968, 15.457], [5.95, 8.451, 15.527], [5.892, 9.712, 13.427], [7.987, 0.031, 17.549], [7.99, 1.501, 19.512], [1.989, 2.93, 19.504], [2.0, 4.278, 17.463], [7.99, 0.091, 21.512], [7.99, 1.503, 23.51], [1.998, 2.917, 23.52], [1.994, 4.326, 21.516], [7.991, 0.094, 25.512], [7.987, 1.516, 27.504], [1.996, 2.93, 27.532], [1.997, 4.333, 25.521], [7.999, 0.101, 29.493], [8.01, 1.398, 31.553], [2.013, 2.826, 31.493], [2.001, 4.339, 29.551], [7.991, 5.684, 17.578], [7.986, 7.159, 19.523], [1.989, 8.577, 19.512], [2.006, 9.928, 17.475], [7.988, 5.742, 21.514], [7.99, 7.162, 23.501], [1.999, 8.572, 23.515], [1.996, 9.979, 21.515], [7.99, 5.744, 25.486], [7.989, 7.143, 27.482], [1.999, 8.549, 27.514], [2.0, 9.978, 25.52], [7.992, 5.754, 29.487], [8.01, 7.208, 31.437], [2.017, 8.586, 31.448], [2.009, 10.013, 29.474], [3.992, 0.039, 17.556], [3.99, 1.523, 19.506], [5.996, 2.921, 19.515], [5.982, 4.29, 17.496], [3.992, 0.092, 21.496], [3.993, 1.5, 23.5], [5.99, 2.913, 23.508], [5.992, 4.327, 21.514], [3.995, 0.097, 25.506], [4.0, 1.528, 27.492], [5.996, 2.939, 27.496], [5.994, 4.335, 25.494], [3.992, 0.11, 29.473], [3.991, 1.391, 31.539], [5.996, 2.759, 31.378], [5.994, 4.334, 29.508], [3.987, 5.686, 17.553], [3.993, 7.175, 19.5], [5.994, 8.579, 19.511], [5.978, 9.928, 17.47], [3.993, 5.741, 21.496], [3.994, 7.155, 23.503], [5.99, 8.572, 23.52], [5.991, 9.981, 21.517], [3.996, 5.744, 25.505], [4.0, 7.142, 27.517], [5.994, 8.561, 27.531], [5.991, 9.98, 25.528], [3.997, 5.756, 29.541], [3.97, 7.132, 31.573], [5.971, 8.542, 31.492], [5.987, 10.004, 29.519]]}, "run_times": ["r²SCAN+rVV10 relaxation of a strained layer in VASP, 2 runs (4 to 32 atoms): 65 to 1,509 s each on 16 vCPUs (Intel Xeon).", "r²SCAN and HSE06 levels of a strained layer in VASP, 2 runs (4 to 32 atoms): 246 to 1,095 s each on 16 vCPUs (AMD EPYC, Intel Xeon).", "r²SCAN levels of a strained layer, without and with spin–orbit coupling, in VASP, 2 runs (4 to 32 atoms): 62 to 460 s each on 16 vCPUs (AMD EPYC, Intel Xeon).", "r²SCAN relaxation of the superlattice in VASP (128 atoms): 2,142 s on 60 vCPUs (AMD EPYC)."]}